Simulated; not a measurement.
{"formula": "Cr5As4", "space_group": "I4/m", "property": "plasma frequency and Fermi velocity", "method": {"name": "r²SCAN", "program": "The DFT code and BoltzTraP2 26.3.1", "known_error": "In our tests on 28 metals, its plasma frequencies missed the measured ones by 13% in the median and were mostly too high, most of all in the magnets Fe and FeSn, at 1.7 and 2.6 times the measured."}, "notes": ["BoltzTraP2 interpolated the bands from 247 irreducible k-points. The sums over the Fermi surface are at 300 K, without spin–orbit coupling. The plasma frequency is Drude's, unscreened. All electrons are taken to have one mean free path λ, which isn't calculated. Correlations that make electrons heavier are left out.", "These are the figures of the magnetic order that is given, and can change much with that order.", "The remaining notes are on the crystal's structure and ground state.", "r²SCAN puts the magnetic metals Cr, Fe and Co too low in energy beside many of their compounds, so one that has been made can seem unstable, most of all where that element is among its competing phases.", "r²SCAN can give a metal moments that are too large, or that the real one lacks, and can choose the wrong order.", "r²SCAN's large moments on Cr made several metals' volumes over 5% too large in our tests."], "caution": "Some of these results are doubtful; see the notes after them.", "structure": {"cell": {"a": 9.278, "c": 3.515}, "sites": [["Cr", "2a", 0, 0, 0], ["Cr", "8h", 0.3069, 0.3851, 0], ["As", "8h", 0.063, 0.272, 0]], "relaxed_in": "r²SCAN", "starting_structure": "a calculated one, made by putting other elements into a structure from the Materials Project or the Crystallography Open Database and relaxing it with the learned potential PET-OMat"}, "values": {"plasma_frequency_eV": 2.27, "rms_fermi_velocity_1e5_m_per_s": 2.95, "resistivity_times_mean_free_path_1e-16_ohm_m2": 30.5, "lowest_plasma_frequency_eV": 0.86, "highest_plasma_frequency_eV": 3.74, "resistivity_times_mean_free_path_along_best_axis_1e-16_ohm_m2": 11.8, "resistivity_times_mean_free_path_along_worst_axis_1e-16_ohm_m2": 143}, "ground_state": {"method": "r²SCAN", "program": "dft", "energy_above_hull_meV_per_atom": 86, "magnetic_order": "antiferromagnetic"}, "notes_on_the_results": {"notes": ["The plasma frequency is 0.86 eV in the ab plane and 3.74 along c, with a root mean square of 2.27. On their own k-mesh, these sums have 0.38 states per eV and atom at the Fermi level.", "The resistivity times λ is 143 × 10⁻¹⁶ Ω m² in the ab plane and 11.8 along c, with a harmonic mean of 30.5.", "Its free electrons move almost only along one direction. Such a metal often opens a gap by a Peierls distortion, which needs a larger cell or less symmetry than the relaxation allows."]}, "run_times": {"this_property": ["r²SCAN single point with band energies, 5 runs (18 atoms, 324 k-points, spin-polarised): from 30 s (bands at 44 k-points) to 98 s (bands at 320 k-points) on 16 vCPUs (AMD EPYC), summing to 5.0 min.", "BoltzTraP2, band interpolation and Boltzmann transport, 3 runs (18 atoms, 18 bands): from 4 s (44 irreducible k-points) to 4 s (247 irreducible k-points) on 4 vCPUs (AMD EPYC), summing to 12 s.", "Together these used 80 vCPU-minutes."]}}